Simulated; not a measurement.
{"material": "amorphous Si₆₄Al₂₀Ti₁₆ oxide", "nominal_atomic_percent": {"Al": 6.9, "O": 65.52, "Si": 22.07, "Ti": 5.52}, "how_its_cells_were_made": "The learned potential PET-MAD-S 1.6 cooled 6 melts of about 100 atoms (starting temperature 3800 to 4300 K) at 84 to 96 K/ps, with its pressure corrected to DFT's, to 45% of their starting temperature, and then to 300 K in a few ps. VASP, in r²SCAN+rVV10 without spin, then relaxed each glass's atoms and volume at 0 K. Springs kept the hot anions from pairing. So fast a quench leaves more disorder than a real glass has, and the composition may really crystallise or unmix.", "cells": 6, "density": {"method": "The volume that VASP's r²SCAN+rVV10 gave after the learned potential's quench.", "known_error": "It was 4% from the measured density (root mean square) in 45 oxide glasses and dense films.", "g_per_cm3": 2.55}, "thermal_conductivity": {"method": "Calculated by the harmonic theory of Allen and Feldman, in r²SCAN+rVV10 without spin, by our plane-wave PAW DFT code. That relaxed each cell's atoms again at its volume, to 0.003 eV/Å, and found its force constants by perturbation theory, at 500 eV and Γ. They were interpolated to 4×4×4 wavevectors, with the long-ranged forces of the Born charges. A mode's diffusivity sums its couplings to the others by the heat flux, and we gave that sum's delta function a Gaussian's standard deviation of 1.4 to 1.5 meV, which is four spacings of the lower half of the modes. The modes have Bose–Einstein statistics, and the structure is frozen at every temperature. Anharmonicity, the long free paths of sound waves, any electrons' heat and a film's interfaces are left out.", "known_error": "It usually reads low, and it failed its check on films. For about 55 bulk oxide glasses at room temperature, it gave a median 0.8 of the measured value, and 0.65 to 1.1 for eight in ten. About a quarter of those were measured as diffusivities, which we multiplied by our own heat capacities. For 19 oxide and nitride films the median was 0.8 too, but that range was 0.5 to 1.6, and it predicted the changes between one laboratory's films no better than assuming none. In–Zn and In–Ga–Zn oxides read 0.45 to 0.75, and no oxide of Hf or Zr could be checked. Other temperatures are nearly unchecked, and the cold values can be much lower still, as Si₃N₄'s was at 100 K.", "numerical_tests": "In tests on three to fourteen oxide cells each, other k-points, a higher cutoff or HSE06 moved the value at 300 K by under 2%. Twice the atoms moved Al₂O₃'s by 2%, and SiO₂'s by −1 ± 8%. VASP's force constants, with our own sum, agreed within 3% in two cells.", "at_300_k_w_per_m_k": 0.937, "its_standard_error_over_the_cells": 0.03, "by_cell_at_300_k_w_per_m_k": {"1": 0.859, "2": 1.01, "3": 1.0, "4": 0.927, "5": 0.87, "6": 0.95}, "thermal_diffusivity_at_300_k_mm2_per_s": 0.503, "by_temperature_w_per_m_k": {"100 K": 0.467, "150 K": 0.65, "200 K": 0.776, "250 K": 0.868, "300 K": 0.937, "400 K": 1.03, "500 K": 1.09, "600 K": 1.13}}, "minimum_thermal_conductivity": {"method": "Cahill and Pohl's formula, for comparison, with the speeds of sound from Voigt's averages of VASP's r²SCAN+rVV10 elastic constants. For those a learned potential proposed how the ions follow a strain.", "known_error": "For about 75 oxides and nitrides, the value at 300 K was a median 1.0 times the measured one, and 0.7 to 1.6 for eight in ten. Such cells' Young's moduli average about a fifth under the measured ones, so the speeds are probably a tenth low.", "longitudinal_and_transverse_speeds_km_per_s": [6.08, 3.54], "at_300_k_w_per_m_k": 1.1, "at_high_temperature_w_per_m_k": 1.3}, "thermodynamics": {"method": "Our harmonic sums over the same r²SCAN+rVV10 modes of our DFT code, at constant volume.", "known_error": "They weren't checked against measurements. They leave out anharmonicity, expansion, the glass transition and the configurational entropy.", "heat_capacity_j_per_g_k": {"100 K": 0.263, "150 K": 0.414, "200 K": 0.54, "250 K": 0.645, "300 K": 0.731, "400 K": 0.859, "500 K": 0.945, "600 K": 1.0}, "vibrational_entropy_at_300_k_j_per_k_and_mole_of_atoms": 14.8, "zero_point_energy_mev_per_atom": 97.5}, "vibrations": {"method": "Our sums over the same harmonic r²SCAN+rVV10 modes and Allen–Feldman diffusivities of our DFT code, with the cells pooled. A participation ratio is 1 where all atoms share a mode's energy equally.", "known_error": "They weren't checked against measurements. In four cells of various glasses, VASP's wavenumbers agreed within about 5 cm⁻¹ (root mean square). So small a cell describes the lowest band poorly, and overstates a localised mode's participation ratio.", "columns": ["per cent of the modes", "their mean diffusivity in mm²/s", "per cent of the conductivity at 300 K", "their mean participation ratio at Γ", "per cent of the infrared intensity at Γ, by the Born charges of every cell"], "by_wavenumber_per_cm": {"0 to 100": [5.9, 0.909, 17.0, 0.47, 0.1], "100 to 200": [12.6, 0.74, 28.6, 0.51, 0.5], "200 to 300": [13.2, 0.57, 21.5, 0.47, 1.9], "300 to 400": [13.5, 0.413, 14.3, 0.46, 5.8], "400 to 500": [11.0, 0.3, 7.4, 0.43, 10.2], "500 to 600": [6.7, 0.291, 3.6, 0.35, 5.3], "600 to 700": [6.4, 0.289, 2.8, 0.29, 7.4], "700 to 800": [7.4, 0.251, 2.2, 0.26, 8.5], "800 to 900": [4.9, 0.144, 0.7, 0.16, 11.7], "900 to 1000": [4.0, 0.168, 0.5, 0.11, 14.5], "1000 to 1100": [7.3, 0.201, 0.8, 0.19, 22.3], "1100 to 1200": [5.7, 0.272, 0.6, 0.16, 10.4], "1200 to 1300": [1.2, 0.175, 0.1, 0.06, 1.3]}}, "dielectric_response": {"method": "Perturbation theory in r²SCAN+rVV10 by our DFT code, on a shifted 2×2×2 mesh, with the ions' part from the harmonic modes at Γ. One soft mode can dominate that part in a cell, so these are medians over every cell.", "known_error": "These weren't themselves checked against measurements. In 356 oxide cells both constants were a median 2% above those of a method in VASP, whose static constant erred by about 25% against measured oxides. That one was 1.6 to 1.8 times too high for five of nine films with much La or Zr, and only 0.4 to 0.6 of the four highest measured constants, those of Nb₂O₅, SrTa₂O₆, LaLuO₃ and a bismuth borate.", "electronic_dielectric_constant": 2.55, "static_dielectric_constant": 5.65, "mean_born_charges_e": {"Al": 2.78, "O": -1.76, "Si": 3.38, "Ti": 3.82}}, "run_times": ["r²SCAN+rVV10 relaxation, perturbation theory with a field and Allen–Feldman sums in our DFT code, 6 runs (99 to 101 atoms): 391 to 521 s each on 16 vCPUs (AMD EPYC)."]}